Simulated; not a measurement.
{"formula": "HgPoCl", "space_group": "C2/m", "property": "refractive index and optical absorption", "method": {"name": "r²SCAN+rVV10 by independent particles, moved to HSE06's gap, without excitons, local fields, phonons or spin–orbit coupling", "program": "dft", "known_error": "In our tests on 54 crystals with direct gaps over 1.2 eV, it missed the refractive index measured below the gap by 3% on average, while Abbe numbers were about a quarter too high, and absorption near the edge was often only half the measured."}, "notes": ["If p, d or f levels of Hg and Po form a band edge, spin–orbit coupling mixes them, which can shrink the spread between polarisations.", "Coordinates of k are in the reciprocal axes of the conventional cell.", "The remaining notes are on the crystal's structure and ground state.", "Nearly all the compounds of Po from which the hull is built are copies of like elements' compounds, so a missing competing phase is likelier than usual.", "The ground state's two gaps alone don't show whether spin–orbit coupling has inverted the bands.", "Without spin–orbit coupling, the gap in r²SCAN+rVV10 of a compound of Pb, Bi or Po can be far wider than the real one, as it is in PbTe and Bi₂Te₃."], "caution": "Some of these results are doubtful; see the notes after them.", "structure": {"cell": {"a": 11.819, "b": 4.748, "c": 7.044, "beta": 96.04}, "sites": [["Hg", "4i", 0.0971, 0, 0.2912], ["Po", "4i", 0.3785, 0, 0.9215], ["Cl", "4i", 0.1367, 0, 0.6571]], "relaxed_in": "r²SCAN+rVV10", "starting_structure": "a guess, made by putting other elements into another crystal's structure, with its cell estimated from like compounds, by learned potentials and a fit to DFT's volumes"}, "values": {"refractive_index_at_long_wavelengths": 3.11, "electronic_permittivity": 10.1, "refractive_index_at_589_nm": 3.28, "refractive_index_at_589_nm_by_polarisation": {"at 28° from c": 2.86, "at 34° from a": 3.36, "along b": 3.62}, "birefringence_at_long_wavelengths": 1.511, "birefringence_at_589_nm": 0.757, "abbe_number": null, "onset_of_direct_absorption_at_1_per_μm_eV": 0.87, "onset_above_band_gap_eV": 0.22, "onset_of_direct_absorption_at_10_per_μm_eV": 1.4, "direct_absorption_at_589_nm_per_μm": 12, "efficiency_of_an_ideal_solar_cell_0.5_μm_thick_by_direct_absorption_percent": 17.9}, "ground_state": {"method": "r²SCAN+rVV10", "program": "dft", "energy_above_hull_meV_per_atom": 51, "magnetic_order": "none"}, "notes_on_the_results": {"notes": ["Every transition is moved up by 0.36 eV, which makes the least direct gap 0.87 eV, as in HSE06. The band gap in HSE06 is 0.65 eV, and without phonons nothing is absorbed between the two.", "The transition across r²SCAN+rVV10's least direct gap, at a point near k = (0.74, 0, 0.11), is allowed: its Kane energy 2|p|²/m is 4.19 eV, as a mean over polarisations.", "Some polarisation reaches 1 per μm at 0.87 eV, and at 1.81 eV all of them do, a spread of 0.95 eV. The first polarisation lies along b and the last at 29° from c, 90° apart.", "Up to 8 eV, the mean ε₂, smoothed by 0.1 eV, has peaks of 6.1 at 1.1 eV, 12 at 3.5 eV and 5.6 at 7.3 eV.", "Light of 589 nm lies above the direct gap, so the index there is the real part of a complex one, which we haven't tested and which can change fast with the wavelength. The mean index rises by 0.1164 from 656 to 486 nm, for an Abbe number of 19.6, which doesn't count, since the crystal absorbs at or near those wavelengths.", "The mean indices, the absorption, its onsets and the efficiency are from n and k averaged over the three principal polarisations, whose permittivities are the eigenvalues of the complex tensor. The electronic permittivity is the mean of those eigenvalues in the static limit, and so needn't be the mean index squared. At 589 nm the three polarisations have indices of 2.86, 3.36 and 3.62, and coefficients 4πk/λ of 5.7, 4.1 and 25 per μm. The onsets that are given for single polarisations are for linear ones, which needn't be these. Where the polarisations differ much, a real film or powder can be far from their mean, depending on its grains' size and orientation.", "Sunlight (AM1.5G) offers 61.1 mA/cm² above the band gap of 0.65 eV, of which a film 500 nm thick on a mirror, with no reflection at its front, absorbs 52.1 by direct transitions. With only the radiative loss of a perfect absorber with that gap, a film's efficiency would be 17.9%.", "Spin–orbit coupling, which is left out, narrows the least direct gap by 0.12 eV, and may move the onsets by as much.", "Spin–orbit coupling may invert these bands, which would make this spectrum's edge false.", "The onsets share the error of HSE06's gap. In our tests on 27 semiconductors to which it gave under 1 eV, HSE06 missed the measured gap by 0.2 eV on average.", "The remaining notes are on the crystal's structure and ground state.", "The crystal's relaxation began in space group P-1 with 6 atoms in the primitive cell, and ended within 0.03 Å of the higher symmetry of space group C2/m."]}, "run_times": {"this_property": ["HSE06 single point with band energies (6 atoms, 90 k-points, bands at 6 k-points): 44 s on 16 vCPUs (Intel Xeon).", "r²SCAN+rVV10 single point with independent-particle optics, 2 runs (6 atoms, 192 k-points): 20 s (1 k-point for the optics, 11 empty bands) and 2.8 min (35 empty bands, k·p interpolation between the k-points) on 16 vCPUs (Intel Xeon).", "Together these used 62 vCPU-minutes."]}}